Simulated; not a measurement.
{"formula": "Mo0.5Ge0.5O2", "space_group": "P4_2/mnm", "property": "random alloy", "of": {"alloy": "Mo1-xGexO2", "x": 0.5}, "method": {"name": "r²SCAN+U (U = 2.7 eV on Mo) on a special quasirandom cell of 60 atoms, at 0 K and without the entropy of mixing; the gap is HSE06's without spin–orbit coupling, from that cell's highest filled level to its lowest empty one", "program": "The DFT code, and icet 4.0 for the arrangement", "known_error": "In our one test on a magnet of a 4d or 5d metal HSE06's gap was about 2 eV wider than the measured one, and in 44 magnetic insulators of 3d metals it missed by 0.7 eV on average."}, "notes": ["The gap is that of one small arrangement, whose outermost levels may lie on a few atoms, so it can differ in a larger cell.", "HSE06 can hold up the moments of an open d shell, and open a false gap in a compound that is really a metal, or make a real gap far too wide.", "r²SCAN+U can choose the wrong magnetic order for an end member, or give one to a crystal that really has none.", "The distances are means over each shared site's 6 nearest atoms.", "The formation energy is relative to diamond Ge, Mo's fitted energy and O₂'s fitted energy."], "values": {"band_gap_eV": 0.88, "mixing_energy_meV_per_atom": 45.0, "interaction_parameter_eV_per_shared_site": 0.54, "formation_energy_eV_per_atom": -1.939, "net_spin_moment_μB_per_atom": 0.33, "mean_sizes_of_spin_moments_in_atomic_spheres_μB": {"Mo": 1.13}, "density_g_per_cm3": 6.16, "volume_Å3_per_atom": 10.45, "volume_above_vegards_law_percent": 0.5, "mean_nearest_neighbour_distances_Å": {"Mo–O": 2.02, "Ge–O": 1.92}}, "structure": {"cell": {"a": 4.534, "c": 3.049}, "sites": [[{"Mo": 0.5, "Ge": 0.5}, "2a", 0, 0, 0], ["O", "4f", 0.3035, 0.3035, 0]], "relaxed_in": "r²SCAN+U", "starting_structure": "one between the relaxed MoO2 and GeO2, both begun in the structure of MoO2, which is a calculated one from the Materials Project"}, "ground_state": {"method": "r²SCAN+U", "program": "dft", "energy_above_hull_meV_per_atom": 45}, "notes_on_the_results": {"notes": ["The cell's spins were started in the ferromagnetic order that was found for MoO2, with its ions' orbitals filled as in the end members. No other start was tried, so a lower state may exist, and a real alloy's spins may be disordered. The mixing energy is taken from each end member's own lowest state, which for GeO2 has no moments.", "The structure is the supercell's average, in MoO2's symmetry, and the atoms lie up to 0.16 Å from its sites. A learned potential took the relaxation's first steps, and DFT finished it."]}, "run_times": {"this_property": ["r²SCAN+U single point, 32 runs: from 3 s (6 atoms, 72 k-points, spin-polarised, light settings) to 52 s (24 atoms, 324 k-points, spin-polarised) on 4 vCPUs, summing to 6.0 min.", "r²SCAN+U single point, 4 runs (spin-polarised): from 5 s (6 atoms, 1,296 k-points) to 19 s (24 atoms, 324 k-points) on 16 vCPUs (AMD EPYC), summing to 38 s.", "r²SCAN+U search for the lowest filling of the orbitals, 3 runs (6 atoms, 54 k-points, spin-polarised, light settings): 5 s to 1.7 min each on 4 vCPUs (Intel Xeon), summing to 2.0 min.", "r²SCAN+U relaxation, 3 runs (6 atoms, spin-polarised): from 12 s (512 k-points, 3 steps) to 19 s (192 k-points, 5 steps) on 4 vCPUs, summing to 50 s.", "r²SCAN+U relaxation, 4 runs (spin-polarised): from 8 s (12 atoms, 175 k-points, 7 steps) to 18 s (24 atoms, 128 k-points, 7 steps) on 16 vCPUs (AMD EPYC), summing to 48 s.", "r²SCAN+U single point with band energies, 2 runs (6 atoms, 1,296 k-points, spin-polarised): 13 s (bands at 15 k-points) and 33 s (bands at 282 k-points) on 4 vCPUs.", "The learned potential PET-MAD, first guess at the structure, which DFT may not use (6 atoms): 11 s on 4 vCPUs (Intel Xeon).", "r²SCAN single point, 3 runs (6 atoms): from 4 s (648 k-points) to 8 s (180 k-points, spin-polarised) on 4 vCPUs, summing to 20 s.", "r²SCAN relaxation, 3 runs (6 atoms): from 6 s (175 k-points, 2 steps) to 10 s (175 k-points, 7 steps) on 4 vCPUs (Intel Xeon), summing to 24 s.", "r²SCAN single point with band energies, 2 runs (6 atoms, 648 k-points): 7 s (bands at 3 k-points) and 9 s (bands at 118 k-points) on 4 vCPUs (Intel Xeon).", "The learned potential PET-OMat, relaxations of the shaken end members, with the choice of their supercell (60 atoms): 18 s on 4 vCPUs (Intel Xeon).", "icet and the learned potential PET-OMat, search for a special quasirandom structure, and its relaxation to start DFT from (60 atoms): 27 s on 4 vCPUs (Intel Xeon).", "r²SCAN+U relaxation, unconverged, 2 runs (60 atoms, 80 k-points, spin-polarised, 6 steps): 9.1 to 13 min each on 16 vCPUs (AMD EPYC).", "r²SCAN+U relaxation (60 atoms, 80 k-points, spin-polarised, 5 steps): 6.5 min on 16 vCPUs (AMD EPYC).", "r²SCAN+U single point (60 atoms, 168 k-points, spin-polarised): 7.5 min on 16 vCPUs (AMD EPYC).", "r²SCAN+U single point with band energies, 3 runs (60 atoms, 168 k-points, spin-polarised): from 7.2 min (bands at 68 k-points) to 11 min (bands at 125 k-points) on 16 vCPUs (AMD EPYC), summing to 26 min.", "HSE06 single point with band energies, 2 runs (60 atoms, 12 k-points, bands at 3 k-points, spin-polarised): 2.6 to 4.4 min each on 32 vCPUs (AMD EPYC).", "PBEsol+U single point, 2 runs (60 atoms, 8 k-points, spin-polarised): 19 to 23 s each on 16 vCPUs (AMD EPYC).", "PBEsol+U search for the lowest filling of the orbitals (60 atoms, 8 k-points, spin-polarised, light settings): 6.6 min on 16 vCPUs (AMD EPYC).", "Together these used 23 vCPU-hours.", "Its runs, timed or not, include those on its pure end members."]}}